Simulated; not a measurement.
{"formula": "Zn6Ga5", "space_group": "C2/m", "property": "orbital make-up of the electronic states", "method": {"name": "r²SCAN, with Löwdin's projections of the states", "program": "our DFT code", "known_error": "In our tests on 61 crystals, our DFT code and VASP agreed within 0.05 eV on a centre and 1 point on a share nine times in ten, but another choice of orbitals often changes a share by 10 to 60% of itself, and typically moves a centre by 0.1 eV, or by 0.3 for an early metal's d and 0.7 for a metal's p."}, "notes": ["Our DFT code projects the states on free atoms' orbitals, made orthogonal by Löwdin's method, and our own script averages over energy, so counts and shares are approximate.", "A shell's centre is the mean energy of the middle 80% of its filled states, over all its element's atoms, and its marks are the means around their 10% and 90% points. Its count includes its share of the bonds, so a formally empty shell has one too.", "In our tests against measurement (in arXiv:1505.05245 and arXiv:2007.11150), r²SCAN put the d states of Zn and Cd 1.6 to 3.2 eV too high.", "Energies are from the Fermi level, and states are counted down to −17 eV. A shell may have gaps between its marks, so its centre is a mean and needn't be a level. Weight in a distant band can pull a mark far out, and the centre too.", "Densities of states are of both spins, and are converged to about 5%, except beside narrow peaks and in dips. Those at the Fermi level are averaged over about 0.1 eV, so beside a steep edge they take in its tail.", "The rest of the states lies in shells that aren't named, such as most elements' outer s, or in no orbital, as between the atoms. Most metals' empty p shells aren't projected on, so their neighbours' counts and shares take in part of that weight."], "structure": {"cell": {"a": 6.307, "b": 11.595, "c": 5.111, "beta": 102.88}, "sites": [["Zn", "4i", 0.3249, 0, 0.7652], ["Zn", "8j", 0.1636, 0.3801, 0.7026], ["Ga", "2a", 0, 0, 0], ["Ga", "4g", 0, 0.2452, 0], ["Ga", "4h", 0, 0.1476, 0.5]], "relaxed_in": "r²SCAN", "starting_structure": "a calculated one from the Alexandria database"}, "values": {"filled_shells": {"Zn 3d": {"electrons_per_atom": 10.0, "centre_eV": -7.88, "lower_mark_eV": -8.4, "upper_mark_eV": -7.4}, "Ga 4s": {"electrons_per_atom": 1.4, "centre_eV": -5.91, "lower_mark_eV": -10.1, "upper_mark_eV": -1.4}, "Ga 4p": {"electrons_per_atom": 2.5, "centre_eV": -4.02, "lower_mark_eV": -8.8, "upper_mark_eV": -0.7}}, "states_at_the_fermi_level_per_eV_per_atom": 0.28, "mean_states_per_eV_per_atom_in_ranges_from_the_fermi_level": {"−1.5 to 0 eV": 0.31, "−0.3 to 0 eV": 0.27, "0 to 0.3 eV": 0.3, "0 to 1.5 eV": 0.32}, "shares_at_the_fermi_level_percent": {"Ga 4p": 48, "Ga 4s": 15, "Zn 3d": 2, "the rest": 34}, "states_at_the_fermi_level_per_eV_per_atom_of_its_element": {"Zn 3d": 0.01, "Ga 4s": 0.097, "Ga 4p": 0.3}}, "ground_state": {"method": "r²SCAN", "program": "our DFT code", "energy_above_hull_meV_per_atom": 101, "magnetic_order": "none"}, "notes_on_the_results": {"notes": ["Within 1.5 eV of the Fermi level the density of states, per eV and atom and averaged over about 0.1 eV, is highest (0.34) at −1.40 eV. Within 1.5 eV of the Fermi level it is lowest (0.27) at −0.10 eV."]}, "run_times": {"this_property": ["Our DFT code, r²SCAN single point with density of states (11 atoms, 7×7×7 k-mesh, 1,872-point k-mesh for the density of states): 60 s on 16 vCPUs (AMD EPYC)."]}}